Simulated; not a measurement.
{"formula": "Sr2Au3As", "space_group": "Fmmm", "property": "Bader charges", "method": {"name": "r²SCAN, with Bader's analysis of the density", "program": "our DFT code", "known_error": "In our tests on over 100 crystals, our DFT code's and VASP's mean charges of an element differed by 0.01 e in the median, and by about 0.3 e at most, in perchlorates, where our DFT code's match a calculation with all the electrons."}, "notes": ["A Bader charge is not an oxidation state: in a salt it's usually smaller, and in an alloy it also counts how the atoms share the space.", "Our own script averages the atoms' charges, and gives any maximum of the density on a bond between two like atoms of a non-metal or metalloid to those atoms.", "Electrons between the atoms, as in an electride, count as an atom's unless the density has a maximum there.", "The values leave out spin–orbit coupling."], "structure": {"cell": {"a": 8.099, "b": 9.249, "c": 16.134}, "sites": [["Sr", "8f", 0.25, 0.25, 0.25], ["Sr", "8g", 0.2383, 0, 0], ["Au", "8i", 0, 0, 0.1707], ["Au", "16m", 0, 0.242, 0.4148], ["As", "8i", 0, 0, 0.3345]], "relaxed_in": "r²SCAN", "starting_structure": "a calculated one from the Alexandria database"}, "values": {"mean_charges_e": {"Sr": 1.48, "Au": -0.74, "As": -0.73}, "mean_basin_volumes_Å3": {"Sr": 18.8, "Au": 28.7, "As": 27.4}}, "ground_state": {"method": "r²SCAN", "program": "our DFT code", "energy_above_hull_meV_per_atom": 36, "magnetic_order": "none"}, "run_times": {"this_property": ["Our DFT code, r²SCAN single point with Bader charges (12 atoms, 288 k-points): 29 s on 16 vCPUs (Intel Xeon)."]}}